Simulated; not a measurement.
{"series": "Crystals of M2(OiPr)8(OMe)2 (OiPr is CC(C)[O-]; OMe is C[O-])", "what_changes": "the metal M, or the crystal's form", "about": "These values are gathered from the members' own records, and the series may have further members that aren't given here. A pair of members is compared in the methods that have both. The methods disagree on it if two put it in opposite orders, each by more than any stated margin, and it's otherwise too close to tell if one is within that margin. Signs are counted likewise. A percentage is null where the mean size is within the margin. Agreement between methods doesn't show that they're right.", "quantities": [{"quantity": "the static energy of sublimation, in kJ/mol", "methods_and_checks": ["Plane-wave PAW DFT in VASP 6.6.1, at 520 eV, without spin–orbit coupling. rev-vdW-DF2 relaxed the crystal, with its cell and in its starting symmetry unless a mode at Γ proved clearly unstable, and the free molecule. r²SCAN-D4, r²SCAN+rVV10 and, in all but the dearest crystals, PBE0-D4 are single points on those structures. The compound is taken to stay this crystal and to evaporate whole: melting, other crystal forms, the loss of a ligand and decomposition weren't calculated, so a value doesn't show that it can be sublimed. In a check against measurements, rev-vdW-DF2 met our marks for enthalpies and temperatures, but missed our mark for changes between like compounds. They're mostly halides, carbonyls, cyclopentadienyls and β-diketonates, with no amide or alkoxide. Some vibrations, single points and gases' shapes were redone after its first scores. On 69 measured crystals the enthalpy's mean error was 13% in rev-vdW-DF2, 13% in r²SCAN-D4, 19% in r²SCAN+rVV10 and 11% in PBE0-D4, with biases of +8%, +3%, +17% and +3%. Part of that is the measurements', as two of one compound differ by 13% on average, in the 39 that have several. In rev-vdW-DF2 the change between 92 like pairs was off by 14 kJ/mol (81% of its mean size), with the right sign in 40 of the 53 changes of 10 kJ/mol or more. On 29, the kelvins at which a measured pressure is reached were off by 8%, 12%, 8% and 12%, in that order of methods, and the pressures by a mean 1.0, 1.6, 1.0 and 1.7 powers of ten. For the 16 metal-organics, hypothetical packings included, log10 of the calculated pressure over the measured one averaged +1.2, +1.9, +0.1 and +2.4, and 9 M(acac)3's entropies of sublimation were 12 to 20% too high, which r²SCAN+rVV10's high enthalpies offset. Hypothetical packings were off by 24% in 25 enthalpies and 15% in 6 temperatures, in rev-vdW-DF2. The worst temperature, ZrBr4's, was off by -44%."], "members": [{"member": "Nb2(OiPr)8(OMe)2 in P-1, hypothetical, packed as its analogue in COD 7008979", "note": "Free NbC13H31O5 (the monomer) has 1 mode under 15 cm⁻¹ in size. Unless it's only a group's turning, such a mode swings too far in the harmonic model, and each may overstate the pressure two to four times.", "rev-vdW-DF2": 152.2, "r²SCAN-D4": 125.9, "r²SCAN+rVV10": 152.4, "PBE0-D4": 120.7}, {"member": "Ta2(OiPr)8(OMe)2 in P-1, COD 7008979", "rev-vdW-DF2": 151.7, "r²SCAN-D4": 124.6, "r²SCAN+rVV10": 151.8, "PBE0-D4": 120.5}], "agreement": {"margin": 2.0, "all methods": {"on_each_member's_sign": {"agree": 2, "disagree": 0}, "on_each_pair's_order": {"agree": 0, "disagree": 0, "too_close_to_tell": 1}}, "r²SCAN-D4 against rev-vdW-DF2": {"on_each_member's_sign": {"agree": 2, "disagree": 0}, "on_each_pair's_order": {"agree": 0, "disagree": 0, "too_close_to_tell": 1}, "mean_difference": -26.7, "mean_absolute_difference_as_percent_of_the_mean_size": 17.6, "mean_absolute_difference_in_changes_between_members_as_percent_of_their_mean_size": null}, "r²SCAN+rVV10 against rev-vdW-DF2": {"on_each_member's_sign": {"agree": 2, "disagree": 0}, "on_each_pair's_order": {"agree": 0, "disagree": 0, "too_close_to_tell": 1}, "mean_difference": 0.15, "mean_absolute_difference_as_percent_of_the_mean_size": 0.1, "mean_absolute_difference_in_changes_between_members_as_percent_of_their_mean_size": null}, "PBE0-D4 against rev-vdW-DF2": {"on_each_member's_sign": {"agree": 2, "disagree": 0}, "on_each_pair's_order": {"agree": 0, "disagree": 0, "too_close_to_tell": 1}, "mean_difference": -31.3, "mean_absolute_difference_as_percent_of_the_mean_size": 20.6, "mean_absolute_difference_in_changes_between_members_as_percent_of_their_mean_size": null}}}, {"quantity": "the temperature at which the crystal's vapour pressure is 133 Pa, in K", "methods_and_checks": ["Plane-wave PAW DFT in VASP 6.6.1, at 520 eV, without spin–orbit coupling. rev-vdW-DF2 relaxed the crystal, with its cell and in its starting symmetry unless a mode at Γ proved clearly unstable, and the free molecule. r²SCAN-D4, r²SCAN+rVV10 and, in all but the dearest crystals, PBE0-D4 are single points on those structures. The compound is taken to stay this crystal and to evaporate whole: melting, other crystal forms, the loss of a ligand and decomposition weren't calculated, so a value doesn't show that it can be sublimed. Every method shares rev-vdW-DF2's harmonic vibrations. The crystal has no thermal expansion or disorder, which overstates the entropy of sublimation and the pressure. The gas is ideal, with one conformer and any mirror image. Above its melting point the real pressure is the liquid's, which is lower. In a check against measurements, rev-vdW-DF2 met our marks for enthalpies and temperatures, but missed our mark for changes between like compounds. They're mostly halides, carbonyls, cyclopentadienyls and β-diketonates, with no amide or alkoxide. Some vibrations, single points and gases' shapes were redone after its first scores. On 69 measured crystals the enthalpy's mean error was 13% in rev-vdW-DF2, 13% in r²SCAN-D4, 19% in r²SCAN+rVV10 and 11% in PBE0-D4, with biases of +8%, +3%, +17% and +3%. Part of that is the measurements', as two of one compound differ by 13% on average, in the 39 that have several. In rev-vdW-DF2 the change between 92 like pairs was off by 14 kJ/mol (81% of its mean size), with the right sign in 40 of the 53 changes of 10 kJ/mol or more. On 29, the kelvins at which a measured pressure is reached were off by 8%, 12%, 8% and 12%, in that order of methods, and the pressures by a mean 1.0, 1.6, 1.0 and 1.7 powers of ten. For the 16 metal-organics, hypothetical packings included, log10 of the calculated pressure over the measured one averaged +1.2, +1.9, +0.1 and +2.4, and 9 M(acac)3's entropies of sublimation were 12 to 20% too high, which r²SCAN+rVV10's high enthalpies offset. Hypothetical packings were off by 24% in 25 enthalpies and 15% in 6 temperatures, in rev-vdW-DF2. The worst temperature, ZrBr4's, was off by -44%."], "members": [{"member": "Nb2(OiPr)8(OMe)2 in P-1, hypothetical, packed as its analogue in COD 7008979", "note": "Free NbC13H31O5 (the monomer) has 1 mode under 15 cm⁻¹ in size. Unless it's only a group's turning, such a mode swings too far in the harmonic model, and each may overstate the pressure two to four times.", "rev-vdW-DF2": 399.0, "r²SCAN-D4": 364.0, "r²SCAN+rVV10": 423.0, "PBE0-D4": 345.0}, {"member": "Ta2(OiPr)8(OMe)2 in P-1, COD 7008979", "rev-vdW-DF2": 414.0, "r²SCAN-D4": 376.0, "r²SCAN+rVV10": 440.0, "PBE0-D4": 359.0}], "agreement": {"margin": 5.0, "all methods": {"on_each_member's_sign": {"agree": 2, "disagree": 0}, "on_each_pair's_order": {"agree": 1, "disagree": 0}}, "r²SCAN-D4 against rev-vdW-DF2": {"on_each_member's_sign": {"agree": 2, "disagree": 0}, "on_each_pair's_order": {"agree": 1, "disagree": 0}, "mean_difference": -36.5, "mean_absolute_difference_as_percent_of_the_mean_size": 9.0, "mean_absolute_difference_in_changes_between_members_as_percent_of_their_mean_size": 20.0}, "r²SCAN+rVV10 against rev-vdW-DF2": {"on_each_member's_sign": {"agree": 2, "disagree": 0}, "on_each_pair's_order": {"agree": 1, "disagree": 0}, "mean_difference": 25.0, "mean_absolute_difference_as_percent_of_the_mean_size": 6.2, "mean_absolute_difference_in_changes_between_members_as_percent_of_their_mean_size": 13.3}, "PBE0-D4 against rev-vdW-DF2": {"on_each_member's_sign": {"agree": 2, "disagree": 0}, "on_each_pair's_order": {"agree": 1, "disagree": 0}, "mean_difference": -54.5, "mean_absolute_difference_as_percent_of_the_mean_size": 13.4, "mean_absolute_difference_in_changes_between_members_as_percent_of_their_mean_size": 6.7}}}]}